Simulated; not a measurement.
{"formula": "RbHg2F", "space_group": "Cmcm", "property": "spin–orbit splittings at the band edges", "method": {"name": "r²SCAN with spin–orbit coupling", "program": "dft", "known_error": "In our tests on 11 semiconductors with no atom heavier than tellurium, r²SCAN's split-off energies were typically 5% under the measured ones (in Carrier and Wei, arXiv:cond-mat/0403409), while its gaps are usually too narrow, and its spin splittings have had only one test against measurement (Sakano et al., arXiv:1205.3005)."}, "notes": ["The bands, and so the gap, were made self-consistent with spin–orbit coupling, with no atom moved.", "The crystal has an inversion, which with time reversal keeps every level twofold, so no band's spins are split.", "Coordinates of k are in the reciprocal axes of the conventional cell."], "caution": "The crystal's structure or ground state is in some doubt; see the notes after the results.", "structure": {"cell": {"a": 3.84, "b": 30.087, "c": 3.832}, "sites": [["Rb", "4c", 0, 0.2034, 0.25], ["Hg", "4c", 0, 0.5985, 0.25], ["Hg", "4c", 0, 0.9583, 0.25], ["F", "4c", 0, 0.2955, 0.25]], "relaxed_in": "r²SCAN+rVV10", "starting_structure": "a calculated one from the Alexandria database"}, "values": {"r²SCAN_gap_without_the_coupling_eV": 0.49, "r²SCAN_gap_with_the_coupling_eV": 0.41, "valence_top_at": "near k = (0.17, 0, 0)", "conduction_bottom_at": "near k = (0.39, 0.03, 0)", "valence_spin_splitting_meV": 0, "valence_spin_splitting_coefficient_α_eV_Å": 0, "conduction_spin_splitting_meV": 0, "conduction_spin_splitting_coefficient_α_eV_Å": 0}, "ground_state": {"method": "r²SCAN+rVV10", "program": "dft", "energy_above_hull_meV_per_atom": 132, "magnetic_order": "none"}, "notes_on_the_results": {"notes": ["Without the coupling, neither edge is a threefold level that lies clear of the other bands, so no split-off energy is given.", "The remaining notes are on the crystal's structure and ground state.", "The crystal's strongest bonds, judged by their lengths, formed layers before its relaxation, and now form a three-dimensional network.", "In r²SCAN+rVV10, a gap as narrow as this crystal's is often half the real one, or less."]}, "run_times": {"this_property": ["r²SCAN single point, 2 runs (8 atoms): 10 s (42 k-points) and 18 s (192 k-points) on 4 vCPUs (Intel Xeon).", "r²SCAN single point with band energies (8 atoms, 112 k-points, bands at 131 k-points): 12 s on 16 vCPUs (Intel Xeon).", "r²SCAN single point with band energies, 3 runs (8 atoms, 112 k-points): from 11 s (bands at 10 k-points) to 18 s (bands at 60 k-points) on 4 vCPUs (Intel Xeon), summing to 42 s.", "r²SCAN+SOC single point with band energies (8 atoms, 70 k-points, with a search for the band edges over many further k-points): 20 s on 16 vCPUs (Intel Xeon).", "Together these used 13 vCPU-minutes."]}}